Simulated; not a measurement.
{"series": "Guests making the same hops into vacancies of amorphous Ti₄₂Si₈N₅₀: hop 4, between sites of Ti", "what_changes": "the guest", "about": "These values are gathered from the members' own records, and the series may have further members that aren't given here. A pair of members is compared in the methods that have both. The methods disagree on it if two put it in opposite orders, each by more than any stated margin, and it's otherwise too close to tell if one is within that margin. Signs are counted likewise. A percentage is null where the mean size is within the margin. Agreement between methods doesn't show that they're right.", "quantities": [{"quantity": "the energy of putting the guest on that site, against both elements, in eV", "methods_and_checks": ["Plane-wave PAW DFT, on paths that a learned potential proposed, in cells of 100 to 120 atoms that learned potentials quenched. The other methods are single points on them, and PBEsol's and RPBE's are scaled to their own volumes. This sort of host hasn't been checked. In metallic glasses, changes between guests in the main method's mean activation over the host's own atom missed those in measured activation energies of diffusion by 105% of their size. Sites differ, and one guest's barriers in one host scatter by a median 60% of their mean."], "members": [{"member": "Li", "r²SCAN": 1.27, "PBEsol": 1.53, "RPBE": 1.03}, {"member": "Be", "r²SCAN": 2.45, "PBEsol": 2.56, "RPBE": 2.13}, {"member": "B", "note": "With no vacancy beside it, the guest slid 1.1 Å off the site.", "r²SCAN": 4.12, "PBEsol": 4.17, "RPBE": 3.61}, {"member": "Na", "r²SCAN": 1.31, "PBEsol": 1.57}, {"member": "Mg", "r²SCAN": 1.1, "PBEsol": 1.26, "RPBE": 0.98}, {"member": "Al", "PBEsol": 1.65, "RPBE": 1.65}, {"member": "Si", "note": "With no vacancy beside it, the guest slid 1.0 Å off the site.", "r²SCAN": 1.97, "PBEsol": 1.9, "RPBE": 1.7}, {"member": "P", "r²SCAN": 2.25, "PBEsol": 2.09, "RPBE": 1.96}, {"member": "K", "r²SCAN": 2.13, "PBEsol": 2.32, "RPBE": 2.17}, {"member": "V", "r²SCAN": 1.04, "PBEsol": 1.28, "RPBE": 1.11}, {"member": "Cr"}, {"member": "Mn"}, {"member": "Fe"}, {"member": "Co"}, {"member": "Ni"}, {"member": "Cu", "r²SCAN": 2.62, "PBEsol": 2.66, "RPBE": 2.31}, {"member": "Zn", "r²SCAN": 2.18, "PBEsol": 2.41, "RPBE": 1.98}, {"member": "Ga", "r²SCAN": 2.13, "PBEsol": 2.18, "RPBE": 1.96}, {"member": "Ge", "r²SCAN": 2.64, "PBEsol": 2.41, "RPBE": 2.28}, {"member": "Y", "r²SCAN": -0.34, "PBEsol": -0.33, "RPBE": -0.32}, {"member": "Zr", "r²SCAN": -0.46, "PBEsol": -0.47, "RPBE": -0.41}, {"member": "Nb", "r²SCAN": 0.48, "PBEsol": 0.47, "RPBE": 0.54}, {"member": "Mo", "r²SCAN": 1.41, "PBEsol": 1.41, "RPBE": 1.38}, {"member": "Ru", "r²SCAN": 1.8, "PBEsol": 1.73, "RPBE": 1.69}, {"member": "Rh", "r²SCAN": 1.71, "PBEsol": 1.77, "RPBE": 1.56}, {"member": "Pd", "r²SCAN": 1.95, "PBEsol": 2.13, "RPBE": 1.72}, {"member": "Ag", "r²SCAN": 2.93, "PBEsol": 2.94, "RPBE": 2.64}, {"member": "In", "r²SCAN": 2.66, "PBEsol": 2.65, "RPBE": 2.57}, {"member": "Sn", "r²SCAN": 2.75, "PBEsol": 2.61, "RPBE": 2.47}, {"member": "Sb", "r²SCAN": 3.21, "PBEsol": 2.97, "RPBE": 2.85}, {"member": "Hf", "r²SCAN": -0.29, "PBEsol": -0.33, "RPBE": -0.23}, {"member": "Ta", "r²SCAN": 0.71, "PBEsol": 0.62, "RPBE": 0.73}, {"member": "W", "r²SCAN": 1.91, "PBEsol": 1.81, "RPBE": 1.84}, {"member": "Re", "r²SCAN": 2.04, "PBEsol": 2.07, "RPBE": 2.01}, {"member": "Pt", "r²SCAN": 1.96, "PBEsol": 2.22, "RPBE": 1.75}, {"member": "Au", "r²SCAN": 2.73, "PBEsol": 2.78, "RPBE": 2.44}, {"member": "Bi", "r²SCAN": 3.65, "PBEsol": 3.37, "RPBE": 3.27}]}, {"quantity": "the guest's binding to the vacancy, positive where they attract, in eV", "methods_and_checks": ["Plane-wave PAW DFT, on paths that a learned potential proposed, in cells of 100 to 120 atoms that learned potentials quenched. The other methods are single points on them, and PBEsol's and RPBE's are scaled to their own volumes. This sort of host hasn't been checked. In metallic glasses, changes between guests in the main method's mean activation over the host's own atom missed those in measured activation energies of diffusion by 105% of their size. Sites differ, and one guest's barriers in one host scatter by a median 60% of their mean."], "members": [{"member": "Li", "note": "The guest's places with and without the vacancy are 1.0 Å apart, so the difference between two sites might count as binding."}, {"member": "Be", "note": "The pair falls from its start with hardly any barrier, so that is no resting place."}, {"member": "B", "note": "The pair falls from its start with hardly any barrier, so that is no resting place."}, {"member": "Na", "note": "Its record lists a doubt.", "r²SCAN": -0.85, "RPBE": -0.8}, {"member": "Mg", "note": "Its record lists a doubt.", "r²SCAN": 0.13, "PBEsol": -0.01, "RPBE": 0.02}, {"member": "Al", "note": "The guest's places with and without the vacancy are 1.3 Å apart, so the difference between two sites might count as binding."}, {"member": "Si", "note": "The guest's places with and without the vacancy are 1.3 Å apart, so the difference between two sites might count as binding."}, {"member": "P", "note": "Its record lists a doubt.", "r²SCAN": 0.01, "PBEsol": -0.04, "RPBE": 0.02}, {"member": "K", "note": "The pair falls from its start with hardly any barrier, so that is no resting place."}, {"member": "V", "note": "Its record lists a doubt.", "r²SCAN": -0.18, "PBEsol": -0.06, "RPBE": -0.12}, {"member": "Cr"}, {"member": "Mn"}, {"member": "Fe"}, {"member": "Co"}, {"member": "Ni"}, {"member": "Cu", "note": "Its record lists a doubt.", "r²SCAN": 0.12, "PBEsol": -0.1, "RPBE": 0.14}, {"member": "Zn", "note": "Its record lists a doubt.", "PBEsol": -0.29, "RPBE": -0.23}, {"member": "Ga", "note": "Its record lists a doubt.", "r²SCAN": -0.08, "PBEsol": -0.17, "RPBE": -0.07}, {"member": "Ge", "note": "Its record lists a doubt.", "r²SCAN": -0.23, "PBEsol": -0.27, "RPBE": -0.18}, {"member": "Y", "note": "Its record lists a doubt.", "r²SCAN": 0.61, "PBEsol": 0.32, "RPBE": 0.49}, {"member": "Zr", "note": "Its record lists a doubt.", "PBEsol": 0.02, "RPBE": 0.05}, {"member": "Nb", "note": "Its record lists a doubt.", "r²SCAN": -0.11, "PBEsol": -0.1, "RPBE": -0.06}, {"member": "Mo", "note": "Its record lists a doubt.", "r²SCAN": -0.31, "PBEsol": -0.37, "RPBE": -0.21}, {"member": "Ru", "note": "Its record lists a doubt.", "r²SCAN": -0.23, "PBEsol": -0.46, "RPBE": -0.17}, {"member": "Rh", "note": "Its record lists a doubt.", "r²SCAN": -0.27, "PBEsol": -0.33}, {"member": "Pd", "note": "Its record lists a doubt.", "r²SCAN": -0.11, "RPBE": -0.02}, {"member": "Ag", "note": "Its record lists a doubt.", "r²SCAN": -0.52, "PBEsol": -0.73, "RPBE": -0.47}, {"member": "In", "note": "Its record lists a doubt.", "r²SCAN": -0.03, "PBEsol": -0.28, "RPBE": -0.13}, {"member": "Sn", "note": "Its record lists a doubt.", "RPBE": -0.18}, {"member": "Sb", "note": "Its record lists a doubt.", "r²SCAN": -0.13, "PBEsol": -0.18, "RPBE": -0.14}, {"member": "Hf", "note": "The guest's places with and without the vacancy are 1.0 Å apart, so the difference between two sites might count as binding."}, {"member": "Ta", "note": "Its record lists a doubt.", "r²SCAN": -0.02, "PBEsol": -0.01, "RPBE": 0.02}, {"member": "W", "note": "Its record lists a doubt.", "r²SCAN": -0.23, "PBEsol": -0.29, "RPBE": -0.12}, {"member": "Re", "note": "Its record lists a doubt.", "PBEsol": -0.26, "RPBE": -0.09}, {"member": "Pt", "note": "Its record lists a doubt.", "r²SCAN": -0.05, "PBEsol": -0.03, "RPBE": 0.11}, {"member": "Au", "note": "Its record lists a doubt.", "r²SCAN": -0.54, "PBEsol": -0.73, "RPBE": -0.46}, {"member": "Bi", "note": "The guest's places with and without the vacancy are 1.5 Å apart, so the difference between two sites might count as binding."}]}, {"quantity": "the hop's barrier, in eV", "methods_and_checks": ["Plane-wave PAW DFT, on paths that a learned potential proposed, in cells of 100 to 120 atoms that learned potentials quenched. The other methods are single points on them, and PBEsol's and RPBE's are scaled to their own volumes. This sort of host hasn't been checked. In metallic glasses, changes between guests in the main method's mean activation over the host's own atom missed those in measured activation energies of diffusion by 105% of their size. Sites differ, and one guest's barriers in one host scatter by a median 60% of their mean."], "members": [{"member": "Li", "note": "Its record lists a doubt.", "r²SCAN": 0.07, "PBEsol": 0.09, "RPBE": 0.04}, {"member": "Be", "note": "The guest hardly rests at its start, as its path rises by under 0.05 eV, on the band or in the single points."}, {"member": "B", "note": "The guest hardly rests at its start, as its path rises by under 0.05 eV, on the band or in the single points."}, {"member": "Na", "note": "Its record lists a doubt.", "r²SCAN": 0.09, "PBEsol": 0.01, "RPBE": 0.03}, {"member": "Mg", "note": "Its record lists a doubt.", "r²SCAN": 0.27, "RPBE": 0.23}, {"member": "Al", "note": "Its record lists a doubt.", "r²SCAN": 0.3, "PBEsol": 0.36, "RPBE": 0.27}, {"member": "Si", "note": "Its record lists a doubt.", "r²SCAN": 0.13, "PBEsol": 0.09, "RPBE": 0.1}, {"member": "P", "note": "Its record lists a doubt.", "r²SCAN": 1.55, "PBEsol": 1.22, "RPBE": 1.43}, {"member": "K", "note": "The guest hardly rests at its start, as its path rises by under 0.05 eV, on the band or in the single points."}, {"member": "Ti", "note": "Its record lists a doubt.", "r²SCAN": 0.74, "PBEsol": 0.69, "RPBE": 0.67}, {"member": "V", "note": "Its record lists a doubt.", "r²SCAN": 0.79, "PBEsol": 0.93}, {"member": "Cr"}, {"member": "Mn"}, {"member": "Fe"}, {"member": "Co"}, {"member": "Ni"}, {"member": "Cu", "note": "Its record lists a doubt.", "PBEsol": 0.69}, {"member": "Zn", "note": "Its record lists a doubt.", "r²SCAN": 0.54, "PBEsol": 0.45, "RPBE": 0.54}, {"member": "Ga", "note": "Its record lists a doubt.", "PBEsol": 0.87, "RPBE": 0.94}, {"member": "Ge", "note": "Its record lists a doubt.", "r²SCAN": 1.3, "PBEsol": 1.12, "RPBE": 1.29}, {"member": "Y", "note": "Its record lists a doubt.", "PBEsol": 0.81, "RPBE": 0.73}, {"member": "Zr", "note": "Its record lists a doubt.", "r²SCAN": 1.12, "PBEsol": 1.08, "RPBE": 0.86}, {"member": "Nb", "note": "Its record lists a doubt.", "r²SCAN": 1.54, "PBEsol": 1.53, "RPBE": 1.28}, {"member": "Mo", "note": "Its record lists a doubt.", "r²SCAN": 2.12, "PBEsol": 1.85, "RPBE": 1.83}, {"member": "Ru", "note": "Its record lists a doubt.", "r²SCAN": 2.63, "PBEsol": 2.48, "RPBE": 2.39}, {"member": "Rh", "note": "Its record lists a doubt.", "r²SCAN": 2.09, "PBEsol": 2.02, "RPBE": 1.87}, {"member": "Pd", "note": "Its record lists a doubt.", "r²SCAN": 1.35, "PBEsol": 1.17, "RPBE": 1.29}, {"member": "Ag", "note": "Its record lists a doubt.", "r²SCAN": 0.23, "PBEsol": 0.16, "RPBE": 0.25}, {"member": "In", "note": "Its record lists a doubt.", "r²SCAN": 0.81, "PBEsol": 0.67, "RPBE": 0.71}, {"member": "Sn", "note": "Its record lists a doubt.", "PBEsol": 1.49, "RPBE": 1.53}, {"member": "Sb", "note": "Its record lists a doubt.", "PBEsol": 0.93, "RPBE": 0.95}, {"member": "Hf", "note": "Its record lists a doubt.", "r²SCAN": 1.13, "PBEsol": 1.08}, {"member": "Ta", "note": "Its record lists a doubt.", "r²SCAN": 1.46, "PBEsol": 1.51, "RPBE": 1.21}, {"member": "W", "note": "Its record lists a doubt.", "r²SCAN": 2.03, "PBEsol": 1.78, "RPBE": 1.72}, {"member": "Re", "note": "Its record lists a doubt.", "r²SCAN": 2.74, "PBEsol": 2.57, "RPBE": 2.44}, {"member": "Pt", "note": "Its record lists a doubt.", "r²SCAN": 1.79, "PBEsol": 1.71, "RPBE": 1.77}, {"member": "Au", "note": "Its record lists a doubt.", "PBEsol": 0.86, "RPBE": 0.99}, {"member": "Bi", "note": "Its record lists a doubt.", "PBEsol": 0.53, "RPBE": 0.69}]}, {"quantity": "the energy of forming the vacancy beside the guest and making the hop, over that for the host's own atom, in eV", "methods_and_checks": ["Plane-wave PAW DFT, on paths that a learned potential proposed, in cells of 100 to 120 atoms that learned potentials quenched. The other methods are single points on them, and PBEsol's and RPBE's are scaled to their own volumes. This sort of host hasn't been checked. In metallic glasses, changes between guests in the main method's mean activation over the host's own atom missed those in measured activation energies of diffusion by 105% of their size. Sites differ, and one guest's barriers in one host scatter by a median 60% of their mean."], "members": [{"member": "Li", "note": "The guest's places with and without the vacancy are 1.0 Å apart, so the difference between two sites might count as binding."}, {"member": "Be", "note": "The guest hardly rests at its start, as its path rises by under 0.05 eV, on the band or in the single points."}, {"member": "B", "note": "The guest hardly rests at its start, as its path rises by under 0.05 eV, on the band or in the single points."}, {"member": "Na", "note": "Its record lists a doubt.", "PBEsol": 0.37, "RPBE": 0.16}, {"member": "Mg", "note": "Its record lists a doubt.", "PBEsol": -0.48, "RPBE": -0.46}, {"member": "Al", "note": "The guest's places with and without the vacancy are 1.3 Å apart, so the difference between two sites might count as binding."}, {"member": "Si", "note": "The guest's places with and without the vacancy are 1.3 Å apart, so the difference between two sites might count as binding."}, {"member": "P", "note": "Its record lists a doubt.", "r²SCAN": 0.81, "PBEsol": 0.56, "RPBE": 0.74}, {"member": "K", "note": "The guest hardly rests at its start, as its path rises by under 0.05 eV, on the band or in the single points."}, {"member": "V", "note": "Its record lists a doubt.", "r²SCAN": 0.23, "PBEsol": 0.3, "RPBE": 0.22}, {"member": "Cr"}, {"member": "Mn"}, {"member": "Fe"}, {"member": "Co"}, {"member": "Ni"}, {"member": "Cu", "note": "Its record lists a doubt.", "r²SCAN": -0.09, "PBEsol": 0.1, "RPBE": -0.04}, {"member": "Zn", "note": "Its record lists a doubt.", "r²SCAN": 0.0, "PBEsol": 0.04, "RPBE": 0.1}, {"member": "Ga", "note": "Its record lists a doubt.", "PBEsol": 0.35, "RPBE": 0.34}, {"member": "Ge", "note": "Its record lists a doubt.", "r²SCAN": 0.79, "PBEsol": 0.69, "RPBE": 0.8}, {"member": "Y", "note": "Its record lists a doubt.", "r²SCAN": -0.45, "RPBE": -0.43}, {"member": "Zr", "note": "Its record lists a doubt.", "PBEsol": 0.36, "RPBE": 0.13}, {"member": "Nb", "note": "Its record lists a doubt.", "r²SCAN": 0.92, "PBEsol": 0.94, "RPBE": 0.67}, {"member": "Mo", "note": "Its record lists a doubt.", "r²SCAN": 1.7, "PBEsol": 1.52, "RPBE": 1.36}, {"member": "Ru", "note": "Its record lists a doubt.", "r²SCAN": 2.12, "PBEsol": 2.24, "RPBE": 1.88}, {"member": "Rh", "note": "Its record lists a doubt.", "r²SCAN": 1.62, "PBEsol": 1.65, "RPBE": 1.4}, {"member": "Pd", "note": "Its record lists a doubt.", "r²SCAN": 0.73, "PBEsol": 0.67, "RPBE": 0.64}, {"member": "Ag", "note": "Its record lists a doubt.", "r²SCAN": 0.02, "RPBE": 0.04}, {"member": "In", "note": "Its record lists a doubt.", "r²SCAN": 0.11, "PBEsol": 0.25, "RPBE": 0.17}, {"member": "Sn", "note": "Its record lists a doubt.", "PBEsol": 1.04, "RPBE": 1.03}, {"member": "Sb", "note": "Its record lists a doubt.", "r²SCAN": 0.44, "PBEsol": 0.41, "RPBE": 0.42}, {"member": "Hf", "note": "The guest's places with and without the vacancy are 1.0 Å apart, so the difference between two sites might count as binding."}, {"member": "Ta", "note": "Its record lists a doubt.", "r²SCAN": 0.74, "PBEsol": 0.82, "RPBE": 0.52}, {"member": "W", "note": "Its record lists a doubt.", "r²SCAN": 1.52, "PBEsol": 1.38, "RPBE": 1.17}, {"member": "Re", "note": "Its record lists a doubt.", "r²SCAN": 2.2, "PBEsol": 2.14, "RPBE": 1.86}, {"member": "Pt", "note": "Its record lists a doubt.", "r²SCAN": 1.11, "RPBE": 0.99}, {"member": "Au", "note": "Its record lists a doubt.", "PBEsol": 0.89, "RPBE": 0.78}, {"member": "Bi", "note": "The guest's places with and without the vacancy are 1.5 Å apart, so the difference between two sites might count as binding."}]}]}